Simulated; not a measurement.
{"film": "amorphous Ga–Zn oxide (Ga:Zn = 1:2)", "defect": "one added H", "method": "Plane-wave PAW DFT in VASP 6.6.1, with the potentials In_d, Ga_d_GW, Zn, O and H, at 450 eV, in a periodic amorphous cell of about 72 metal atoms, made self-consistent at the one k-point (¼, ¼, ¼). Each run begins with a rough one in PBEsol, which in a charged cell gives a BRMIX warning, as it starts from neutral atoms. Every run is a single point at a structure that r²SCAN relaxed in our DFT code, in a cell that a learned potential had quenched. A defect's structure is a minimum from a search about one site. It needn't be the lowest there, nor its charge the stable one. The cell has one defect for about 100 O, and a uniform background cancels any charge. Its O are matched to the perfect film's by the least movement, which also names any vacant site, and a distance from the defect is from the nearest of that site and its H. r²SCAN and LAK are meta-GGAs, and HSE06 is a screened hybrid. A shift is a core electron's binding energy, as XPS sees it, less its element's mean in the perfect cell. An initial-state shift has no hole, and is that of the depth of r²SCAN's 1s level, for the metals too. A shift with the hole comes from the cost in total energy of taking an electron from one atom's O 1s, In 3d, Ga 2p or Zn 2p shell and out of the cell, while the valence electrons relax, without spin, and the atoms and the other core electrons are held. That cost less the 1s level's depth is set against its mean over eight O, or two atoms of that metal, drawn at random from the perfect cell, and the difference is added to the initial-state shift. A defect's cell is aligned with the perfect one on the levels of the half of the atoms that lie furthest from the defect. The atoms described are any hydroxyl's O, the nearest metal to any H on metal and, where electrons are trapped, the nearby metal or pair of metals whose spheres gain most s electrons in r²SCAN. Beside an H, those must also match the metals that hold the electrons in our DFT code. If that leaves no O or no metal, the most changed one is added, which is that within 4 Å whose 1s level the defect moves most, up or down. In, Ga and Zn count as bonded to O within 2.65, 2.35 and 2.5 Å, and to H within 2.45, 2.2 and 2.25, and H to O within 1.3.", "film's_making": "The film is modelled by 7 cubic, periodic and stoichiometric cells of 156 atoms, with no surface and no hydrogen of their own. A learned potential cooled each from a melt, at 30 K/ps from 1,900 to 700 K, at no pressure. Most compositions were cooled more slowly, but those like this one then tend to crystallise. 1 more of this film's cells was dropped for beginning to crystallise. r²SCAN relaxed the cells to zero pressure, though a cube keeps a shear stress of about 1 GPa, and aged them: it put a vacancy (neutral, and +2) or a proton at each O, or a hydride beside each metal atom, relaxed, undid that and relaxed again, and kept any form that was over 0.04 eV lower with no O–O or metal–metal bond. A wider search can still find lower ones. A sputtered or ALD film isn't made so, and its structure may differ.", "known_errors": "An initial-state shift can have the wrong sign beside a defect: in our first 450 or so defects, r²SCAN's hole added 0.4 to 1.0 eV at a hydroxyl, and took 0.3 to 1.0 eV from a metal with trapped electrons, 0.2 ± 0.1 from a hydride's metal and 0.1 ± 0.2 from an O beside a vacancy. Beside a charged defect that was alone, with no free carriers, the shifts would be roughly 0.2 eV higher for each positive charge and lower for each negative one, which can be 100% of them, and that isn't added. The few drawn atoms leave the zero of the shifts with a hole unsure by about 0.04 eV, or 8% of a shift of 0.5 eV. In five defects' cells, a cutoff of 600 eV or four k-points moved r²SCAN's shifts by at most 0.01 eV, or 2% of their mean size. Between gases, such shifts were within about 5% of those of PySCF with all electrons, though each metal had only two or three gases. No larger cell was tried, and no second code has repeated a film.", "lab_check": "Against hydroxyls' measured O 1s shifts in eight crystalline hydroxides and oxyhydroxides, r²SCAN's were 14% (0.16 eV) off on average, mostly too small, which passes our bar of 25%. LAK's and HSE06's were 12% off. In amorphous InGaZnO₄, ZnGa₂O₄ and ZnAl₂O₄, seven separations of O 1s from a metal's line, less the same in that metal's own oxide, were 92% (0.23 eV) off in r²SCAN, which misses that bar, though the sources themselves scatter by 0.1 to 0.3 eV. The shifts of metal–metal bonds in GaSe and InSe had the right sign and were 33% too small, but are too few for a test. No shift at a vacancy or a hydride was checked.", "series": "XPS shifts: added H atoms in amorphous Ga–Zn oxide (Ga:Zn = 1:2)", "cell": {"name": "cell 4, site 152", "atoms_with_no_defect": "Ga24 Zn48 O84", "side_Å": 12.56, "film's_density_g/cm³": 5.14}, "charge": "−1", "hydrogen_is": "a hydroxyl", "atoms_within_4_Å_of_the_defect_or_described_below,_by_their_numbers_in_this_cell,_xyz_in_Å": "H 156: 0.00 0.00 0.00; O 127: -0.94 -0.13 0.18; Zn 54: -0.93 -0.72 2.03; O 153: 0.51 -1.44 -1.79; Zn 68: -1.20 1.77 -1.00; Zn 42: -1.27 -1.71 -1.08; Zn 43: 1.22 0.28 -2.35; O 152: 2.11 1.50 -1.04; Ga 22: 0.81 2.78 -0.27; O 134: -0.32 1.38 -2.79; Zn 33: 3.27 0.44 0.14; O 116: 0.63 -1.93 2.61; O 126: 2.78 0.28 1.99; Zn 52: 2.45 -1.57 1.97; Ga 23: 1.96 -2.51 -1.61; O 82: -1.42 -3.33 0.21; O 81: 3.28 -1.42 -0.88; O 110: -0.83 2.76 2.33; O 86: -2.65 -1.62 2.18; O 137: -0.58 0.21 3.75; O 130: -3.05 -1.71 -1.80", "about_this_form": ["In r²SCAN this form's highest filled level lies over the conduction edge or within 0.3 eV of it, so in a larger cell the band may take its electrons.", "Its H is bonded as at charge +1, and metals nearby trap the two further electrons. Except in Ga-rich films with no In, such forms nearly always lie over their site's form at +1 in HSE06, even with the Fermi level at the conduction edge.", "The film doesn't go back once this defect is undone, so its changes include a lasting rearrangement."], "atoms": [{"line": "O 1s of atom 127", "is": "a hydroxyl's O", "neighbours_(and_how_many_O_each_metal_has)": "Zn at 1.94 Å (4 O), Zn at 2.05 Å (4 O), Zn at 2.25 Å (3 O); H at 0.969 Å", "from_the_defect_Å": 0.97, "in_the_perfect_film": "Zn at 1.83 Å (3 O), Zn at 1.87 Å (4 O), Zn at 1.97 Å (4 O)", "moved_from_there_Å": 0.24, "initial-state_shift_in_r²SCAN_eV": 0.91, "of_which_the_change_from_the_perfect_film_eV": 1.51, "shift_with_the_hole_eV": {"r²SCAN": 1.37, "LAK": 1.46, "HSE06": 1.38}}, {"line": "Ga 2p of atom 22", "is": "a metal with a share of the trapped electrons", "neighbours": "O at 1.87, 1.91 and 1.98 Å; nearest metal Zn at 2.37 Å", "from_the_defect_Å": 2.91, "in_the_perfect_film": "O at 1.82, 1.88, 1.89 and 1.94 Å; nearest metal Ga at 2.74 Å", "moved_from_there_Å": 0.37, "s_electrons_gained_in_r²SCAN": 0.12, "initial-state_shift_in_r²SCAN_eV": -0.29, "of_which_the_change_from_the_perfect_film_eV": -0.57, "shift_with_the_hole_eV": {"r²SCAN": -0.84, "LAK": -0.92, "HSE06": -0.95}}, {"line": "Zn 2p of atom 68", "is": "a metal with a share of the trapped electrons", "neighbours": "O at 1.92, 2.03 and 2.25 Å; nearest metal Ga at 2.37 Å", "from_the_defect_Å": 2.36, "in_the_perfect_film": "O at 1.83, 1.88 and 1.94 Å; nearest metal Zn at 2.87 Å", "moved_from_there_Å": 0.66, "s_electrons_gained_in_r²SCAN": 0.05, "initial-state_shift_in_r²SCAN_eV": 0.53, "of_which_the_change_from_the_perfect_film_eV": 0.03, "shift_with_the_hole_eV": {"r²SCAN": -0.16, "LAK": -0.21, "HSE06": -0.27}}], "other_atoms_within_4_Å": {"columns": "the atom (and its neighbours), its distance from the defect in Å, its initial-state shift in r²SCAN, and the change in that from the perfect film, in eV", "rows": ["Zn 54 (4 O) 2.34 0.14 0.33", "O 153 (GaZn2) 2.35 -0.18 0.23", "Zn 42 (4 O) 2.39 -0.01 0.55", "Zn 43 (4 O) 2.66 -0.34 -0.03", "O 152 (GaZn3) 2.79 -0.01 -0.35", "O 134 (Zn4) 3.13 -0.44 -0.24", "Zn 33 (4 O) 3.30 -0.36 -0.01", "O 116 (GaZn3) 3.31 0.38 0.26", "O 126 (Zn3) 3.43 -0.37 0.13", "Zn 52 (3 O) 3.52 0.48 0.13", "Ga 23 (4 O) 3.57 0.10 0.09", "O 82 (Ga2Zn) 3.63 0.29 0.24", "O 81 (Ga2Zn) 3.68 -0.04 -0.07", "O 110 (GaZn2, was Ga2Zn) 3.71 -0.57 -0.82", "O 86 (Ga2Zn) 3.79 0.09 0.22", "O 137 (GaZn3) 3.80 -0.13 -0.17", "O 130 (Zn3) 3.93 -0.22 0.37"]}, "initial-state_shifts_in_r²SCAN_of_the_cell's_83_O_other_than_a_hydroxyl's": {"mean_change_from_the_perfect_film_of_the_11_within_4_Å_eV": -0.02, "greatest_eV": {"here": 0.75, "at_the_same_sites_in_the_perfect_film": 0.81}, "number_over_+0.8_eV": {"here": 0, "at_the_same_sites_in_the_perfect_film": 1}}, "rough_addition_to_the_shifts_beside_the_defect_if_it_were_alone,_with_no_background_or_free_carriers,_as_a_point_charge_in_the_film's_calculated_static_permittivity_eV": -0.26, "mean_seconds_for_one_hole_on_16_vCPUs,_with_the_last_two_starting_from_r²SCAN's_orbitals": {"the start in PBEsol": 237, "r²SCAN": 287, "LAK": 306, "HSE06": 2397}, "run_times": ["r²SCAN ground state, with core levels and field gradients, in VASP, 2 runs (156 to 157 atoms): 425 to 521 s each on 16 vCPUs (Intel Xeon).", "single points with a core hole in r²SCAN, then LAK, then HSE06, in VASP, 3 runs (157 atoms): 2,989 to 3,609 s each on 16 vCPUs (AMD EPYC, Intel Xeon).", "LAK ground state, with core levels and field gradients, in VASP (157 atoms): 588 s on 16 vCPUs (Intel Xeon).", "HSE06 ground state, with core levels and field gradients, in VASP (157 atoms): 1,692 s on 16 vCPUs (Intel Xeon)."]}